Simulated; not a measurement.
{"material": "4 layers of WS₂, stacked as AbA CaC AbA BcB", "series": ["4 layers of WS₂: the stacking changes"], "method": "Plane-wave PAW DFT in VASP, with static nuclei and a dipole correction, for a free-standing stack. It's relaxed in r²SCAN+rVV10 at 380 eV and 12×12 k-points, and again in each of rev-vdW-DF2, optB86b-vdW and LDA, on that method's own lattice. The lattice is the lone layer's. HSE06-D3(BJ) gives single points on the r²SCAN+rVV10 structures, at 350 eV and 6×6 k-points. Levels are generalised Kohn–Sham ones, on the mesh and the lines of symmetry, or for HSE06 on its mesh and at the main method's edges and valleys. Spin–orbit coupling is left out unless it's named, and starts with spin were tried in r²SCAN+rVV10. Each layer's type of structure is assumed, and it may never have been made in that form. The stacking is chosen, and keeps its threefold symmetry. It needn't be the lowest. The FFT grids are set by hand, so that compared runs share them, and VASP warns wherever one is under its accurate size.", "definitions": "A stacking's letters are its planes' sites from the bottom, with capitals for the anions and a space between layers. Two layers are parallel if the sites run the same way from the first plane of each to its second. The binding energy is against the layers alone on the same lattice, per area of one interface, and a spacing is between the facing planes of atoms. The potential's step is the electrostatic potential in the vacuum above less that below, and so is positive where the dipole points up. An electron's vacuum level is that much higher below than above. The polarisation is the dipole per area, which is ε₀ times the step. The moved electrons are those that cross the middle of a gap as the layers are put together.", "known_errors": ["Against measurements, r²SCAN+rVV10's mean absolute error, as a share of their mean, is 16% for the steps of BN's and four dichalcogenides' parallel stacks of 2 to 6 layers (chiefly Wang et al., arXiv:2108.07659, and Cao et al., arXiv:2407.20303; 14 values, mostly too low; 18% in changes between like cases, with 13 of 16 the right way; mark met); 0.3% for hexagonal layers' lattice constants, against their bulk crystals' (11 values, mostly too high; 2.2% in changes between like cases, with 53 of 53 the right way; mark met); 1.6% for the distances between layers' middles, against their bulk crystals' (13 values, mostly too high; 3.4% in changes between like cases, with 67 of 67 the right way; mark met). The marks are our own, and were set beforehand.", "r²SCAN+rVV10's steps are 10% off measured ones in bilayers and 20% in thicker stacks, for BN and dichalcogenides. It puts MoS₂'s above those of WS₂, MoSe₂ and WSe₂, where the one study of all four puts it lowest.", "The LDA has no long-range dispersion. Its binding energies in an early sample of bilayers differ from r²SCAN+rVV10's by 34% (144 cases, mostly below, and 50% at worst).", "Band edges and gaps weren't checked against measurements. These methods' gaps, HSE06's included, are usually under a free layer's quasiparticle gap."], "layers": [{"layer": "WS₂", "structure": "trigonal prismatic (H)", "r²SCAN+rVV10": {"own_lattice_constant_A": 3.173, "strain_percent": 0.0, "size_of_its_own_step_V": 0.0}}], "each_layer_against_the_one_below": ["parallel", "parallel", "parallel"], "lattice_constant_A": {"r²SCAN+rVV10": 3.173, "rev-vdW-DF2": 3.17, "optB86b-vdW": 3.168, "LDA": 3.131}, "binding_energy_meV_per_A2": {"r²SCAN+rVV10": 22.2, "LDA": 12.09}, "spacings_from_the_bottom_A": {"r²SCAN+rVV10": [3.131, 3.123, 3.131], "rev-vdW-DF2": [3.052, 3.05, 3.051], "optB86b-vdW": [3.068, 3.065, 3.067], "LDA": [2.938, 2.941, 2.936]}, "potential's_step_mV": {"r²SCAN+rVV10": -54.8, "rev-vdW-DF2": -61.2, "optB86b-vdW": -57.8, "LDA": -78.9, "HSE06-D3(BJ)": -49.3}, "methods_agree_on_its_sign": "yes", "polarisation_pC_per_m": {"r²SCAN+rVV10": -0.485, "rev-vdW-DF2": -0.542, "optB86b-vdW": -0.512, "LDA": -0.699, "HSE06-D3(BJ)": -0.437}, "rise_of_the_mean_potential_at_the_atoms_from_each_layer_to_the_next_mV": {"r²SCAN+rVV10": [60.3, -54.5, -60.5], "rev-vdW-DF2": [68.4, -60.8, -68.8], "rev-vdW-DF2 with spin–orbit coupling": [67.9, -60.2, -68.4], "optB86b-vdW": [63.9, -57.4, -64.4], "LDA": [90.5, -78.3, -91.0], "HSE06": [53.9, -48.9, -54.2]}, "electrons_moved_up_across_each_gap_1e12_per_cm2": {"r²SCAN+rVV10": [-1.73, 1.71, 1.7]}, "gap_eV": {"r²SCAN+rVV10": 1.302, "rev-vdW-DF2": 1.123, "rev-vdW-DF2 with spin–orbit coupling": 0.99, "optB86b-vdW": 1.153, "LDA": 1.003, "HSE06": 1.71}, "valence_and_conduction_edges_against_the_vacuum_above_eV": {"r²SCAN+rVV10": [-5.412, -4.11], "rev-vdW-DF2": [-5.454, -4.33], "rev-vdW-DF2 with spin–orbit coupling": [-5.448, -4.457], "optB86b-vdW": [-5.419, -4.266], "LDA": [-5.394, -4.391], "HSE06": [-5.612, -3.902]}, "their_places": {"r²SCAN+rVV10": ["Γ, with 8%, 31%, 44% and 16% on the layers from the bottom", "0.53 of the way from Γ to K, with 16%, 47%, 30% and 8% on the layers from the bottom"], "rev-vdW-DF2 with spin–orbit coupling": ["Γ, with 7%, 30%, 46% and 17% on the layers from the bottom", "0.53 of the way from Γ to K, with 16%, 48%, 28% and 7% on the layers from the bottom"], "HSE06": ["Γ, with 8%, 33%, 44% and 15% on the layers from the bottom", "K, with 0%, 100%, 0% and 0% on the layers from the bottom"]}, "r²SCAN+rVV10_structure": {"cell_A": [[2.7482, -1.5867, 0.0], [2.7482, 1.5867, 0.0], [0.0, 0.0, 37.0]], "fractional_positions": {"S": "0.0000 0.0000 0.2040; 0.0000 0.0000 0.2886; 0.6667 0.6667 0.3732; 0.6667 0.6667 0.4578; 0.0000 0.0000 0.5422; 0.0000 0.0000 0.6268; 0.3333 0.3333 0.7114; 0.3333 0.3333 0.7960", "W": "0.3333 0.3333 0.2463; 0.0000 0.0000 0.4155; 0.3333 0.3333 0.5845; 0.6667 0.6667 0.7537"}}, "run_times": ["r²SCAN+rVV10 relaxation in VASP, 3 runs (3 atoms): 62 to 145 s each on 8 vCPUs (AMD EPYC).", "r²SCAN+rVV10 relaxation in VASP (12 atoms): 351 s on 16 vCPUs (Intel Xeon).", "r²SCAN+rVV10 single point and bands in VASP (12 atoms): 264 s on 32 vCPUs (AMD EPYC).", "rev-vdW-DF2 relaxation in VASP, 3 runs (3 to 12 atoms): 58 to 146 s each on 8 vCPUs (AMD EPYC).", "rev-vdW-DF2 single point and bands in VASP (12 atoms): 119 s on 16 vCPUs (Intel Xeon).", "rev-vdW-DF2 single point and bands with spin–orbit coupling in VASP (12 atoms): 750 s on 32 vCPUs (AMD EPYC).", "optB86b-vdW relaxation in VASP, 3 runs (3 to 12 atoms): 50 to 269 s each on 8 vCPUs (AMD EPYC).", "optB86b-vdW single point and bands in VASP (12 atoms): 198 s on 16 vCPUs (AMD EPYC).", "LDA relaxation in VASP, 3 runs (3 to 12 atoms): 27 to 239 s each on 8 vCPUs (AMD EPYC).", "LDA single point and bands in VASP (12 atoms): 96 s on 16 vCPUs (Intel Xeon).", "r²SCAN+rVV10 single points with spin in VASP (12 atoms): 869 s on 16 vCPUs (AMD EPYC).", "r²SCAN+rVV10 single points of the layers, together and alone, in VASP (12 atoms): 222 s on 16 vCPUs (AMD EPYC).", "HSE06-D3(BJ) single point in VASP (12 atoms): 1,610 s on 32 vCPUs (AMD EPYC)."]}